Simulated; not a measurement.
{"formula": "Sc3B5O12", "space_group": "Pmna", "property": "elastic stiffness", "method": {"name": "r²SCAN, from the stresses under strains of about 1% with the atoms relaxed, at 0 K", "program": "dft", "known_error": "In our tests of r²SCAN on semiconductors and insulators without moments, the bulk modulus was typically 6% from the measured one (167 crystals), and the shear modulus 4%, mostly too high (57)."}, "notes": ["The constants are the independent ones, in Voigt's notation, with x along a and y in the plane of a and b.", "The first three moduli are a polycrystal's, as Hill's means of Reuss's and Voigt's bounds, and they give the sound speeds and the Debye temperature. The hydrostatic bulk modulus is a single crystal's, in the limit of zero pressure. The minimum conductivity is Cahill's estimate of what vibrations alone would carry in the same solid fully disordered, at high temperature, and isn't the crystal's.", "An elastically stable crystal can still have unstable vibrations.", "The remaining notes are on the crystal's structure and ground state.", "The gap in r²SCAN is typically 20 to 30% too narrow, by our tests."], "values": {"bulk_modulus_GPa": 214, "shear_modulus_GPa": 122, "young_modulus_GPa": 308, "poisson_ratio": 0.26, "elastically_stable": true, "elastic_constants_GPa": {"C11": 506, "C12": 108, "C13": 144, "C22": 383, "C23": 85.2, "C33": 391, "C44": 83.0, "C55": 145, "C66": 92.3}, "density_g_per_cm3": 3.76, "hydrostatic_bulk_modulus_GPa": 211, "bulk_modulus_bounds_GPa": [211, 217], "shear_modulus_bounds_GPa": [117, 127], "universal_anisotropy_index": 0.45, "bulk_over_shear_modulus": 1.75, "young_moduli_along_x_y_z_GPa": [437, 351, 342], "linear_compressibilities_along_x_y_z_per_TPa": [1.07, 1.92, 1.74], "longitudinal_sound_speed_km_per_s": 10.0, "transverse_sound_speed_km_per_s": 5.7, "mean_sound_speed_km_per_s": 6.34, "debye_temperature_K": 927, "minimum_lattice_thermal_conductivity_W_per_m_K": 2.9}, "structure": {"cell": {"a": 12.436, "b": 4.433, "c": 12.22}, "sites": [["Sc", "4e", 0.1299, 0, 0], ["Sc", "8i", 0.1358, 0.0135, 0.3047], ["B", "4f", 0.3375, 0.5, 0], ["B", "4h", 0, 0.4613, 0.369], ["B", "4h", 0, 0.4677, 0.1456], ["B", "8i", 0.2022, 0.4572, 0.8502], ["O", "4g", 0.25, 0.6794, 0.25], ["O", "4h", 0, 0.2247, 0.6451], ["O", "4h", 0, 0.2385, 0.0639], ["O", "4h", 0, 0.3002, 0.2573], ["O", "8i", 0.0944, 0.3283, 0.8579], ["O", "8i", 0.0967, 0.3347, 0.4219], ["O", "8i", 0.2038, 0.2213, 0.1531], ["O", "8i", 0.2332, 0.2963, 0.5625]], "relaxed_in": "r²SCAN", "starting_structure": "a calculated one from the Materials Project"}, "ground_state": {"method": "r²SCAN", "program": "dft", "energy_above_hull_meV_per_atom": 0, "magnetic_order": "none"}, "run_times": {"this_property": ["r²SCAN relaxation in a fixed cell for the elastic constants, 7 runs (80 atoms, 32 k-points): from 30 s (2 steps) to 72 s (6 steps) on 16 vCPUs, summing to 6.3 min."]}}